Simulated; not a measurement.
{"formula": "CuP3O9", "space_group": "P2_12_12_1", "property": "refractive index and optical absorption", "method": {"name": "r²SCAN by independent particles, moved to HSE06's gap, without excitons, local fields, phonons or spin–orbit coupling", "program": "dft", "known_error": "We have no test on magnets, and in our tests on 54 other crystals with direct gaps over 1.2 eV, it missed the refractive index measured below the gap by 3% on average."}, "notes": ["The onsets share the error of HSE06's gap. In our tests on nine magnetic oxides of copper, HSE06's gap was always wider than the measured one, by 1.4 eV on average.", "The remaining notes are on the crystal's structure and ground state.", "r²SCAN can choose the wrong magnetic order, or give one to a crystal that really has none."], "caution": "Some of these results are doubtful; see the notes after them.", "structure": {"cell": {"a": 8.221, "b": 8.393, "c": 8.429}, "sites": [["Cu", "4a", 0.134, 0.143, 0.3527], ["P", "4a", 0.0307, 0.6811, 0.8137], ["P", "4a", 0.1757, 0.5117, 0.3086], ["P", "4a", 0.21, 0.1916, 0.9505], ["O", "4a", 0.0462, 0.2253, 0.8526], ["O", "4a", 0.0896, 0.3711, 0.3765], ["O", "4a", 0.106, 0.1266, 0.582], ["O", "4a", 0.102, 0.5965, 0.1695], ["O", "4a", 0.1331, 0.8161, 0.8725], ["O", "4a", 0.1429, 0.5355, 0.7602], ["O", "4a", 0.1602, 0.1556, 0.1156], ["O", "4a", 0.1792, 0.9149, 0.3584], ["O", "4a", 0.2094, 0.6348, 0.4487]], "relaxed_in": "r²SCAN", "starting_structure": "a calculated one from the Materials Project"}, "values": {"refractive_index_at_long_wavelengths": 1.9, "electronic_permittivity": 3.59, "refractive_index_at_589_nm": 2.09, "refractive_index_at_589_nm_by_polarisation": {"along a": 2.12, "along b": 2.11, "along c": 2.05}, "birefringence_at_long_wavelengths": 0.031, "birefringence_at_589_nm": 0.065, "abbe_number": null, "onset_of_direct_absorption_at_1_per_μm_eV": 2.49, "onset_above_band_gap_eV": 0.02, "onset_of_direct_absorption_at_10_per_μm_eV": 2.63, "direct_absorption_at_589_nm_per_μm": 0, "efficiency_of_an_ideal_solar_cell_0.5_μm_thick_by_direct_absorption_percent": 12.7}, "ground_state": {"method": "r²SCAN", "program": "dft", "energy_above_hull_meV_per_atom": 27, "magnetic_order": "ferromagnetic", "kind_of_order_is_decided_in_this_method": false}, "notes_on_the_results": {"notes": ["Every transition is moved up by 1.32 eV, which makes the least direct gap 2.47 eV, as in HSE06. That is also its band gap.", "The transition across r²SCAN's least direct gap, at Γ, is forbidden or nearly so: its Kane energy 2|p|²/m is under 0.01 eV. No transition at that point up to 3.0 eV higher has a mean Kane energy of 1 eV.", "The polarisations' onsets lie close together: their spread, from where one reaches 1 per μm to where all do, is 0.04 eV.", "Up to 9 eV, the mean ε₂, smoothed by 0.1 eV, has peaks of 3.7 at 3.0 eV and 0.80 at 5.7 eV.", "The mean index rises by 0.4779 from 656 to 486 nm, for an Abbe number of 2.3, which doesn't count, since the crystal absorbs at or near those wavelengths.", "Sunlight (AM1.5G) offers 6.6 mA/cm² above the band gap of 2.47 eV, of which a film 500 nm thick on a mirror, with no reflection at its front, absorbs 6.4. With only the radiative loss of a perfect absorber with that gap, a film's efficiency would be 12.7%. That is as uncertain as the absorption near the edge.", "The shift exceeds the gap that it corrects, so the strength of the absorption near the edge is uncertain. Where that absorption is strong, the index is uncertain too, even at long wavelengths. In a magnet one shift for all transitions is crude, and those within an ion's own shell, which colour many such crystals, are missing.", "The remaining notes are on the crystal's structure and ground state.", "Learned potentials relaxed some other structures of this formula and put them higher, and DFT didn't calculate them, so one may still be lower.", "The magnetic order is undecided, since the lowest states are too close to rank with confidence.", "The gap depends on the order: in r²SCAN and on the same k-points, another state, with opposed spins and no net moment, has a gap that is 0.08 eV wider.", "Without a U, the gap in r²SCAN of a compound with moments on an open d shell can be several times too narrow."]}, "run_times": {"this_property": ["HSE06 single point with band energies (52 atoms, 3×3×3 k-mesh, bands at 8 k-points, spin-polarised): 82 s on 32 vCPUs (AMD EPYC).", "r²SCAN single point with independent-particle optics (52 atoms, 96 k-points, 48-point k-mesh for the optics, 315 bands, k·p interpolation between the k-points, spin-polarised): 4.0 min on 16 vCPUs (Intel Xeon).", "r²SCAN single point with independent-particle optics (52 atoms, 96 k-points, 1 k-point for the optics, 64 empty bands, spin-polarised): 4.4 min on 16 vCPUs (Intel Xeon).", "Together these used 3.0 vCPU-hours."]}}